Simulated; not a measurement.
{"formula": "C14H24Cl2N4O10", "space_group": "P-1", "property": "refractive index and optical absorption", "method": {"name": "r²SCAN+rVV10 by independent particles, moved to HSE06's gap, without excitons, local fields, phonons or spin–orbit coupling", "program": "dft", "known_error": "In our tests on three crystals of molecules or rare-gas atoms the refractive index was 6 to 9% too high, partly because their relaxed cells are denser than the measured ones."}, "notes": ["Local fields, which are strong in a molecule or a molecular ion, would lower the index most along its bonds, and can halve the birefringence, though they hardly changed a carbonate's.", "The onsets rest on HSE06's gap, which is too narrow in such crystals, and leave out excitons, which lower a real edge and so take back much of that error, or reverse it. In our two tests, that gap lay 0.3 and 0.4 eV above the measured edge of absorption.", "Coordinates of k are in the reciprocal axes of the conventional cell.", "The remaining notes are on the crystal's structure and ground state.", "In a crystal of molecules, the gap in r²SCAN+rVV10 was typically 35 to 45% narrower than by G₀W₀ in our tests."], "structure": {"cell": {"a": 7.619, "b": 8.233, "c": 8.966, "alpha": 112.52, "beta": 105.98, "gamma": 94.65}, "sites": [["C", "2i", 0.0346, 0.4457, 0.229], ["C", "2i", 0.0765, 0.7485, 0.071], ["C", "2i", 0.1062, 0.236, 0.9417], ["C", "2i", 0.1134, 0.6409, 0.9245], ["C", "2i", 0.2133, 0.4246, 0.2295], ["C", "2i", 0.3083, 0.6183, 0.9318], ["C", "2i", 0.4404, 0.9384, 0.0201], ["H", "2i", -0.0133, 0.4695, 0.6533], ["H", "2i", 0.0601, 0.8482, 0.5964], ["H", "2i", 0.1401, 0.1529, 0.8302], ["H", "2i", 0.1871, 0.8182, 0.1934], ["H", "2i", 0.2488, 0.8748, 0.5678], ["H", "2i", 0.332, 0.4906, 0.3462], ["H", "2i", 0.3076, 0.486, 0.8389], ["H", "2i", 0.3072, 0.9777, 0.0204], ["H", "2i", 0.3254, 0.7452, 0.7714], ["H", "2i", 0.3927, 0.6391, 0.0599], ["H", "2i", 0.4633, 0.2827, 0.1153], ["H", "2i", 0.5106, 0.9407, 0.1447], ["O", "2i", 0.1669, 0.0728, 0.438], ["O", "2i", 0.1834, 0.82, 0.6206], ["O", "2i", 0.2924, 0.386, 0.5651], ["O", "2i", 0.4297, 0.1849, 0.3851], ["O", "2i", 0.4603, 0.1927, 0.658], ["N", "2i", 0.2488, 0.322, 0.0887], ["N", "2i", 0.404, 0.7514, 0.8887], ["Cl", "2i", 0.3387, 0.21, 0.5114]], "relaxed_in": "r²SCAN+rVV10", "starting_structure": "a measured one from the Crystallography Open Database"}, "values": {"refractive_index_at_long_wavelengths": 1.66, "electronic_permittivity": 2.76, "refractive_index_at_589_nm": 1.69, "refractive_index_at_589_nm_by_polarisation": {"at 17° from b": 1.56, "at 39° from c": 1.73, "at 7° from a": 1.76}, "birefringence_at_long_wavelengths": 0.183, "birefringence_at_589_nm": 0.202, "abbe_number": 36, "onset_of_direct_absorption_at_1_per_μm_eV": 5.24, "onset_above_band_gap_eV": 0.01, "onset_of_direct_absorption_at_10_per_μm_eV": 5.25, "direct_absorption_at_589_nm_per_μm": 0, "efficiency_of_an_ideal_solar_cell_0.5_μm_thick_by_direct_absorption_percent": 0.0}, "ground_state": {"method": "r²SCAN+rVV10", "program": "dft", "energy_above_hull_meV_per_atom": 491, "magnetic_order": "none"}, "notes_on_the_results": {"notes": ["Every transition is moved up by 0.83 eV, which makes the least direct gap 5.24 eV, as in HSE06. That is also its band gap, to within 0.02 eV.", "The transition across r²SCAN+rVV10's least direct gap, at the zone-boundary point k = (0, 0, 0.5), is weak: its Kane energy 2|p|²/m is 0.94 eV, as a mean over polarisations. That is summed over the 2 transitions within about 0.03 eV of the lowest. The first transition at that point whose mean Kane energy is 1 eV or more lies 0.65 eV higher. But absorption is strong just above that gap, so the transition across the least direct gap doesn't describe the edge.", "Some polarisation reaches 1 per μm at 5.24 eV, and at 5.41 eV all of them do, a spread of 0.17 eV. The first polarisation lies nearly perpendicular to the ab plane and the last at 24° from b, 89° apart.", "Up to 12 eV, the mean ε₂, smoothed by 0.1 eV, has 5 peaks, of which the lowest in energy and the most prominent are 1.8 at 5.3 eV, 3.6 at 6.1 eV, 3.2 at 6.5 eV and 2.2 at 9.6 eV.", "The remaining notes are on the crystal's structure and ground state.", "Its volume ends 6% smaller than in the measured structure from which it began. The calculation leaves out thermal and zero-point expansion."]}, "run_times": {"this_property": ["HSE06 single point with band energies (54 atoms, 12 k-points, bands at 6 k-points): 23 s on 16 vCPUs (AMD EPYC).", "r²SCAN+rVV10 single point with independent-particle optics (54 atoms, 36 k-points, 211 bands, k·p interpolation between the k-points): 24 s on 16 vCPUs (AMD EPYC).", "r²SCAN+rVV10 single point with independent-particle optics (54 atoms, 36 k-points, 1 k-point for the optics, 79 empty bands): 29 s on 16 vCPUs (Intel Xeon).", "Together these used 20 vCPU-minutes."]}}